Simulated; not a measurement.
{"material": "Pm-3m TmAu(100) on Fm-3m HfN(100)", "family": "joints between two conductors", "design": {"substrate": "HfN", "film": "TmAu", "fit": 1}, "method": "One abrupt interface between two stoichiometric slabs in vacuum, at 0 K, with the film strained to the substrate. Indices are on the axes of each space group's standard setting. Each crystal was relaxed beforehand in r²SCAN+rVV10 in VASP. The learned potential PET-MAD ranked its faces and endings, and with D3 chose the arrangement, and but for magnetic metals and some other magnets set the film's thinning and inner displacements and each slab's far face, which DFT holds as they are. r²SCAN+rVV10 in our DFT code (PAW, 480 eV, dipole correction) relaxed up to 6 Å on each side of the interface, and the same atoms of each slab alone, for up to three pairs of endings. The values are those of the pair with the highest work of separation less the cost of its two cuts, which is the potential's less what the bare slabs gain in DFT.", "check_against_measurements": {"summary": "The works were compared with published values for 30 pairs. The 6 pairs of solid elements, whose values rest on estimated surface energies, were 0.27 J/m² off (root mean square), but the 24 of a metal on a carbide, nitride or boride, mostly measured as liquid drops and then raised by 28% (the median by which the solid metals' calculated surface energies exceed their liquids' measured surface tensions), were 1.3 J/m² too high on average, and their differences hardly beat predicting none (1.15 against 1.26 J/m²). The work functions of 41 faces, nearly all of elements, were 0.31 eV off, and 0.11 eV too low on average. Works between other compounds, and the distance, are unchecked. About a fifth of the library was added after this comparison: most of its magnets, ordered alloys and semimetals, every crystal of over 24 atoms, and those with Pr, Nd or a noble gas.", "properties": {"work of separation": {"bar": "missed, with an error in a change of 1.18 J/m², against a bar of 0.45 and 1.44 for predicting no change", "least_change_taken_as_resolved": "1.45 J/m²"}, "contact potential": {"bar": "missed, with an error in a change of 0.41 eV, against a bar of 0.30 and 0.82 for predicting no change", "least_change_taken_as_resolved": "0.45 eV"}}}, "known_limit": "Where our DFT code holds a lanthanide's 4f shell in the core, it uses pslibrary's PAW files with an added f projector. That projector was set by agreement with VASP, so a repeat in VASP isn't wholly independent.", "warnings": ["The 4f electrons of Tm are held in the core, as for a trivalent atom, by pslibrary's PAW files with an added f projector that was set by agreement with VASP.", "Nothing tests how far the two crystals would react in time, or whether this interface could be grown. Other faces, endings or oxygen contents can give very different values."], "substrate": {"formula": "HfN", "space_group": "Fm-3m", "lattice_lengths_A": [4.514, 4.514, 4.514], "face": "(100)", "cells_in_the_ending": 1, "outer_planes_before_relaxing": "HfN, HfN at 2.3 Å", "on_the_relaxed_bare_face": "each element's outermost atom lies at a depth of 0.0 Å for N and 0.1 Å for Hf", "bare_work_function_eV": 2.2}, "film": {"formula": "TmAu", "space_group": "Pm-3m", "lattice_lengths_A": [3.51, 3.51, 3.51], "face": "(100)", "cells_in_the_ending": 1, "outer_planes_before_relaxing": "Tm, Au at 1.8 Å", "on_the_relaxed_bare_face": "each element's outermost atom lies at a depth of 0.0 Å for Tm and 1.4 Å for Au", "note": "The lattice lengths are the unstrained crystal's, and the bare levels the strained film's.", "bare_work_function_eV": 3.5}, "fit": "4 cells of TmAu(100) on 5 of HfN(100), with [001] along [01-3], in 50.9 Å² and 92 atoms; the film is strained by +1.7% and +1.7% in the plane and −1.9% along its normal", "values": {"work_of_separation_J_per_m2": 2.18, "shortest_distance_across_A": 2.52, "contact_potential_eV": 1.3}, "standard_errors": {}, "definitions": {"work_of_separation_J_per_m2": "The energy to part the interface into two relaxed slabs, with the film still strained.", "shortest_distance_across_A": "The shortest distance between an atom of the substrate and one of the film.", "contact_potential_eV": "The film's work function less the substrate's, on the bare faces that join."}, "search": ["the learned potential PET-MAD, with D3's dispersion, relaxed 32 placings of 2 pairs of endings, and has a work of separation of 2.20 J/m² for this one", "HfN ends, before relaxing and in one cell of its face, in HfN, HfN at 2.3 Å", "TmAu ends, before relaxing and in one cell of its face, in Tm, Au at 1.8 Å", "the potential has no spin, and was given Y in place of Tm"], "other_endings": ["in the same DFT with TmAu ending in Au, Tm at 1.8 Å, which ranks 0.16 J/m² behind: contact potential +2.34 eV and work of separation 2.11 J/m², with a bare work function of 4.54 eV for TmAu and Au–N nearest across (its joined cell's furthest atom, of Au, moved 0.51 Å)"], "bonding": "shortest distance across 2.52 Å (Tm–N, the film's atom first); contacts within 1.17 times their covalent radii and 0.7 Å of both atoms' shortest: Tm–N 7.9 per nm² at 2.52–2.59 Å, Tm–Hf 7.9 per nm² at 3.19–3.23 Å", "structure": {"cell_A": [[3.192, 6.384, 0.0], [-6.384, 3.192, 0.0], [0.0, 0.0, 40.32]], "symbols": "Hf N Hf N Hf N Hf N Hf N Hf N Hf N Hf N Hf N Hf N Hf N Hf N Hf N Hf N Hf N Hf N Hf N Hf N Hf N Hf N Hf N Hf N Hf N Hf N Hf N Hf N Hf N Hf N Hf N Hf N Au Tm Au Tm Au Tm Au Tm Au Tm Au Tm Au Tm Au Tm Au Tm Au Tm Au Tm Au Tm Au Tm Au Tm Au Tm Au Tm", "substrate_atoms": 60, "positions_from_the_learned_potential_A": [[-1.59, 4.79, 7.16], [-3.19, 3.19, 6.96], [-3.19, 3.19, 9.32], [-1.59, 4.79, 9.3], [-1.6, 4.79, 11.58], [-3.19, 3.19, 11.58], [-3.19, 3.19, 13.83], [-1.6, 4.79, 13.83], [-1.6, 4.8, 16.1], [-3.18, 3.19, 16.1], [-3.16, 3.19, 18.31], [-1.63, 4.82, 18.36], [-1.59, 7.98, 7.16], [-3.19, 6.38, 6.96], [-3.19, 6.38, 9.32], [-1.59, 7.98, 9.3], [-1.6, 7.98, 11.58], [-3.19, 6.38, 11.58], [-3.19, 6.39, 13.83], [-1.59, 7.98, 13.83], [-1.58, 7.98, 16.1], [-3.19, 6.39, 16.1], [-3.19, 6.41, 18.31], [-1.57, 8.02, 18.36], [-4.78, 4.79, 7.16], [-6.38, 3.19, 6.96], [-6.38, 3.19, 9.32], [-4.78, 4.79, 9.3], [-4.79, 4.79, 11.58], [0.0, 0.0, 11.58], [-0.0, 0.0, 13.83], [-4.78, 4.79, 13.81], [-4.79, 4.79, 16.05], [-3.19, 9.57, 16.1], [-3.2, 9.56, 18.31], [-4.78, 4.79, 18.27], [1.6, 4.79, 7.16], [0.01, 3.19, 6.96], [0.0, 3.19, 9.32], [1.6, 4.79, 9.3], [1.6, 4.79, 11.58], [-0.0, 3.19, 11.58], [-0.0, 3.2, 13.83], [1.6, 4.79, 13.83], [1.58, 4.79, 16.1], [-0.01, 3.19, 16.1], [-0.02, 3.19, 18.31], [1.57, 4.75, 18.36], [-1.59, 1.6, 7.16], [0.01, 6.38, 6.96], [0.0, 6.38, 9.32], [-1.59, 1.6, 9.3], [-1.6, 1.6, 11.58], [-0.0, 6.38, 11.58], [-0.0, 6.38, 13.84], [-1.59, 1.6, 13.83], [-1.59, 1.58, 16.1], [0.0, 6.39, 16.15], [0.0, 6.39, 18.45], [-1.55, 1.57, 18.36], [-1.51, 3.24, 33.36], [-3.9, 2.44, 31.81], [-1.5, 3.25, 29.96], [-3.89, 2.45, 28.21], [-1.5, 3.25, 26.49], [-3.87, 2.45, 24.61], [-1.44, 3.26, 23.25], [-1.52, 8.39, 20.9], [0.09, 6.44, 33.36], [-2.3, 5.64, 31.81], [0.1, 6.44, 29.96], [-2.3, 5.64, 28.21], [0.1, 6.44, 26.49], [-2.32, 5.64, 24.65], [0.0, 6.39, 22.69], [-2.01, 4.87, 20.91], [-4.7, 4.84, 33.36], [-0.7, 0.85, 31.81], [-4.69, 4.84, 29.96], [-0.7, 0.85, 28.21], [-4.69, 4.84, 26.49], [-0.71, 0.84, 24.65], [-4.77, 4.82, 22.72], [-1.21, 1.52, 20.92], [-3.1, 8.03, 33.36], [0.89, 4.04, 31.81], [-3.09, 8.04, 29.96], [0.9, 4.04, 28.21], [-3.09, 8.03, 26.49], [0.89, 4.04, 24.68], [-3.13, 8.03, 23.26], [1.52, 4.39, 20.93]], "relaxed_positions_A": [[-1.59, 4.79, 7.16], [-3.19, 3.19, 6.96], [-3.19, 3.19, 9.32], [-1.59, 4.79, 9.3], [-1.6, 4.79, 11.58], [-3.19, 3.19, 11.58], [-3.19, 3.19, 13.84], [-1.59, 4.79, 13.83], [-1.6, 4.8, 16.13], [-3.19, 3.19, 16.12], [-3.18, 3.19, 18.34], [-1.64, 4.8, 18.38], [-1.59, 7.98, 7.16], [-3.19, 6.38, 6.96], [-3.19, 6.38, 9.32], [-1.59, 7.98, 9.3], [-1.6, 7.98, 11.58], [-3.19, 6.38, 11.58], [-3.19, 6.39, 13.84], [-1.6, 7.98, 13.83], [-1.59, 7.98, 16.13], [-3.2, 6.39, 16.12], [-3.21, 6.4, 18.34], [-1.58, 8.02, 18.38], [-4.78, 4.79, 7.16], [-6.38, 3.19, 6.96], [-6.38, 3.19, 9.32], [-4.78, 4.79, 9.3], [-4.79, 4.79, 11.58], [0.0, 0.0, 11.58], [-0.0, -0.01, 13.84], [-4.79, 4.79, 13.8], [-4.79, 4.78, 16.07], [-3.2, 9.57, 16.12], [-3.2, 9.56, 18.34], [-4.79, 4.78, 18.28], [1.6, 4.79, 7.16], [0.01, 3.19, 6.96], [0.0, 3.19, 9.32], [1.6, 4.79, 9.3], [1.6, 4.79, 11.58], [0.0, 3.19, 11.58], [-0.01, 3.19, 13.84], [1.59, 4.79, 13.83], [1.58, 4.78, 16.12], [-0.01, 3.19, 16.13], [-0.01, 3.18, 18.35], [1.57, 4.74, 18.39], [-1.59, 1.6, 7.16], [0.01, 6.38, 6.96], [0.0, 6.38, 9.32], [-1.59, 1.6, 9.3], [-1.6, 1.6, 11.58], [0.0, 6.38, 11.58], [-0.0, 6.38, 13.85], [-1.6, 1.59, 13.83], [-1.6, 1.58, 16.12], [-0.0, 6.38, 16.16], [-0.01, 6.38, 18.45], [-1.56, 1.57, 18.38], [-1.45, 3.28, 33.04], [-3.84, 2.48, 31.49], [-1.44, 3.28, 29.65], [-3.83, 2.48, 27.89], [-1.44, 3.28, 26.17], [-3.81, 2.48, 24.38], [-1.33, 3.29, 23.13], [-1.51, 8.38, 20.87], [0.15, 6.47, 33.04], [-2.24, 5.67, 31.49], [0.16, 6.47, 29.65], [-2.24, 5.67, 27.89], [0.16, 6.47, 26.17], [-2.27, 5.67, 24.45], [-0.05, 6.37, 22.45], [-2.06, 4.88, 20.91], [-4.64, 4.87, 33.04], [-0.65, 0.88, 31.49], [-4.63, 4.88, 29.65], [-0.64, 0.88, 27.89], [-4.63, 4.87, 26.17], [-0.66, 0.86, 24.46], [-4.78, 4.89, 22.59], [-1.23, 1.5, 20.92], [-3.04, 8.06, 33.04], [0.95, 4.07, 31.49], [-3.04, 8.07, 29.65], [0.95, 4.08, 27.89], [-3.04, 8.07, 26.17], [0.95, 4.08, 24.51], [-3.09, 8.05, 23.16], [1.49, 4.37, 20.94]], "largest_force_eV_per_A": 0.047}, "run_times": ["structure search with the learned potential PET-MAD and D3 (92 atoms): 112 s on 16 vCPUs (AMD EPYC).", "r²SCAN+rVV10 relaxation of a slab in our DFT code, 5 runs (32 to 92 atoms): 38 to 249 s each on 16 vCPUs (AMD EPYC).", "r²SCAN+rVV10 single point of a slab in our DFT code, 5 runs (32 to 92 atoms): 57 to 456 s each on 16 vCPUs (AMD EPYC, Intel Xeon)."]}